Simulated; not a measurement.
{"material": "amorphous SiO₂/largely crystalline HfO₂ with an oxide layer of 50% Dy and 50% Gd", "family": "dipole layers between amorphous silica and largely crystalline hafnia", "design": {"dopant": "Dy", "codopant": "Gd", "share": 50}, "added_cations_1e14_per_cm2": {"Dy": 3.63, "Gd": 3.63}, "method": "Learned potentials made this structure. NEP89 quenched the two films, and PET-MAD relaxed them, and then, with every mass set to 25 u, melted the middle of the stack at 5000 K, held it at 3200 K for 4.5 ps, cooled it to 1400 K in 9 ps and then to 100 K, and relaxed it. r²SCAN in VASP at 420 eV (PAW, Γ point, dipole correction) then relaxed it for up to 12 steps, towards 0.12 eV/Å. Atoms tagged 0 stayed where the potentials put them, and those tagged 2 moved as one body. A threshold shift is the vacuum step of a blank, which is the same stack with a layer of HfO₂, less this stack's. The learned potential is poor for open 4f shells, so it melted Y in place of Dy, and only the DFT relaxation tells the two apart. There Dy is trivalent, with its 4f electrons held in the core, so their levels are left out of the gap. The learned potential is poor for open 4f shells, so it melted Y in place of Gd, and only the DFT relaxation tells the two apart. There Gd is trivalent, with its 4f electrons held in the core, so their levels are left out of the gap. Our DFT code has no PAW file of Eu, Gd or Yb with 4f in the core, so VASP calculated these cells. The undoped ones are our DFT code's.", "check_against_measurements": "This method missed its check: for six elements, differences between mean shifts were 0.32 V off, where 0.25 was allowed and predicting no change gives 0.44. That supports a large change's direction, and not its size. The other quantities are unchecked. Measured with Dy alone, in other stacks: about −0.25 V from a 1 nm cap, of which an unknown share reached the interface (Van Elshocht et al., Journal of Vacuum Science and Technology B 27, 209, 2009). Measured with Gd alone, in other stacks: about −0.35 V from a cap of unknown dose, though +0.11 V without the gate's silicon overlayer (Caraveo-Frescas et al., Applied Physics Letters, 2012).", "limits": "There is no silicon channel, gate metal or fixed charge, and the layer was put at the interface by hand. The potentials have no explicit long-range electrostatics. PET-MAD's energies favour large dipoles more than r²SCAN's do, so it probably exaggerates differences between layers. The slab's free faces can set its gap. The melt's height is fixed by an assumed volume for each oxide, which the added thickness mostly repeats.", "note": "This is one small glass. Its step scatters from glass to glass by 0.6 to 1.2 V, depending on the layer, so only the mean of many is a prediction. A state's shares are of its weight inside VASP's PAW spheres, and another division would give other shares.", "caution": "Some of these results are doubtful; see the notes after them.", "zero_of_the_shifts": "The blank only adds HfO₂ to HfO₂, which should shift nothing, yet its vacuum step lies 0.26 ± 0.05 V from that of the stack with no layer, for an unknown cause. So the zero of these shifts is unsure by about that much, and those from the blank were mostly more negative than the measured ones.", "threshold_shift_of_all_cells_V": {"mean": -0.397, "standard_error": 0.07, "cells": 128, "mean_from_the_stack_with_no_layer": -0.133}, "r2SCAN": {"vacuum_step_hafnia_less_silica_eV": -0.313, "slab_gap_eV": 1.608, "highest_filled_state_shares": {"O": 0.96, "Si": 0.0, "Hf": 0.0, "Gd": 0.0, "Dy": 0.04}, "lowest_empty_state_shares": {"O": 0.65, "Si": 0.32, "Hf": 0.0, "Gd": 0.0, "Dy": 0.03}, "threshold_shift_V": -1.464, "largest_force_left_eV_per_angstrom": 0.113, "dopants": {"Dy": {"effective_coordination_number": 5.09, "oxygen_bond_angstrom": 2.246, "share_of_its_oxygens_on_Si": 0.84, "share_of_its_oxygens_on_Hf": 0.11}, "Gd": {"effective_coordination_number": 5.41, "oxygen_bond_angstrom": 2.287, "share_of_its_oxygens_on_Si": 0.44, "share_of_its_oxygens_on_Hf": 0.61}}, "Si_O_Si_bridges": 37, "oxygens_on_one_Si": 21, "O_O_bonds": 0}, "structure_from_the_learned_potentials": {"cell_angstrom": [10.5, 10.5, 30.0], "elements": "O O Si O Si Si Si O O O O Si O O O O O O O Si O Si O Si O Si Si O O Si O Si O O O O O Si O O Si O Si Si O O Si O O O O Si Si O O O Si O Si O O O O O O O O Si O Si Si O O O O O Hf O O Hf Hf Hf O O Hf O O O O O Hf O O Hf Hf Hf Hf O O O O O Hf O Hf O O O Hf O O O O O O O Hf Hf Hf Hf Hf O Hf Hf O O O O O O Hf O O Hf O O O Hf O O Hf O O O Gd O O O Dy Gd O O Dy Gd O O Dy Gd O O O O O Dy", "tags": "10101110010010010110101010010010010000111011101000000100111001110110001011212111111121122221121212111121122121122222111111212111111121111221111111111111111111111111", "positions_angstrom": [[5.31, 4.725, 14.694], [4.858, 1.587, 7.871], [5.934, 8.37, 12.554], [4.294, 5.002, 6.95], [0.143, 5.231, 13.262], [2.722, 1.2, 11.52], [4.583, 5.015, 16.091], [9.667, 4.363, 6.354], [8.791, 8.791, 8.497], [1.359, 0.786, 10.736], [9.619, 6.216, 8.017], [8.195, 3.984, 6.975], [5.003, 7.749, 11.333], [8.882, 0.385, 5.403], [7.023, 5.058, 6.619], [0.074, 2.938, 10.222], [2.601, 3.229, 6.138], [3.757, 1.29, 10.21], [6.531, 7.124, 13.612], [2.325, 1.642, 6.239], [7.307, 6.269, 16.014], [7.65, 1.052, 6.248], [7.189, 2.714, 13.585], [9.894, 7.629, 8.754], [6.385, 8.799, 15.836], [5.708, 5.776, 7.206], [1.197, 8.036, 6.478], [3.405, 5.649, 10.606], [0.794, 8.129, 8.075], [0.125, 5.529, 6.924], [3.928, 9.761, 15.909], [8.999, 10.402, 8.503], [2.305, 1.253, 7.842], [5.519, 4.687, 17.438], [0.942, 1.291, 5.496], [7.701, 0.554, 7.8], [5.988, 5.991, 8.794], [3.509, 1.893, 8.749], [7.232, 9.247, 12.323], [4.712, 9.927, 18.23], [3.693, 7.197, 10.382], [0.524, 9.231, 5.625], [5.301, 9.813, 15.056], [7.272, 1.763, 14.868], [2.326, 7.981, 10.889], [8.339, 3.732, 8.572], [7.27, 7.573, 15.052], [3.242, 3.494, 8.758], [4.696, 9.592, 7.315], [5.389, 7.23, 6.545], [7.774, 2.646, 6.196], [4.857, 0.524, 6.613], [4.173, 8.086, 7.222], [0.643, 6.115, 11.942], [3.883, 7.493, 8.716], [3.593, 0.827, 5.63], [7.217, 4.846, 9.385], [3.108, 4.26, 16.027], [0.837, 7.717, 11.5], [1.544, 5.079, 7.584], [6.196, 0.616, 5.715], [2.81, 2.741, 12.111], [7.204, 4.782, 10.915], [10.169, 7.652, 10.332], [0.556, 6.672, 5.857], [9.3, 0.516, 9.941], [9.865, 1.19, 12.338], [10.387, 0.167, 5.983], [2.803, 8.039, 6.362], [2.924, 4.26, 7.353], [10.353, 1.452, 10.834], [10.269, 0.291, 7.593], [5.017, 2.684, 21.32], [8.46, 0.915, 21.725], [6.062, 4.431, 22.774], [3.095, 0.906, 19.972], [1.787, 6.177, 23.75], [4.99, 6.182, 21.336], [4.87, 2.09, 17.697], [1.484, 6.016, 20.051], [6.827, 6.194, 18.083], [3.343, 0.878, 17.422], [2.959, 4.385, 20.05], [8.475, 7.904, 21.783], [9.472, 0.928, 23.528], [5.463, 7.587, 18.41], [2.093, 9.708, 18.03], [6.061, 0.93, 22.781], [8.258, 2.678, 23.875], [3.117, 7.929, 23.712], [6.95, 6.183, 22.155], [7.457, 0.77, 18.115], [4.026, 6.563, 16.339], [1.788, 9.674, 23.754], [4.035, 7.948, 21.816], [6.951, 2.68, 22.156], [1.786, 2.591, 19.928], [8.256, 6.173, 23.871], [7.449, 2.717, 20.05], [9.622, 2.463, 18.659], [8.103, 7.912, 17.993], [0.2, 3.245, 15.597], [9.474, 4.429, 23.515], [2.962, 0.26, 12.768], [6.654, 2.726, 17.997], [3.113, 0.927, 23.701], [0.036, 2.671, 22.812], [10.378, 6.144, 16.638], [6.951, 9.681, 22.159], [8.473, 4.403, 21.754], [2.498, 6.235, 21.864], [8.256, 9.675, 23.881], [0.035, 6.176, 22.815], [0.035, 9.674, 22.824], [6.06, 7.93, 22.782], [0.748, 4.424, 24.588], [4.021, 4.421, 21.825], [4.047, 0.929, 21.854], [6.585, 9.428, 18.279], [9.06, 4.266, 19.777], [1.849, 5.976, 16.241], [8.731, 8.179, 14.876], [9.473, 7.929, 23.524], [9.131, 7.881, 19.857], [3.115, 4.43, 23.7], [3.162, 8.135, 19.906], [0.472, 0.966, 20.41], [2.524, 9.694, 21.891], [2.273, 1.238, 15.605], [9.956, 6.102, 19.375], [3.508, 8.118, 17.832], [5.035, 9.687, 21.343], [0.747, 0.929, 24.597], [8.985, 0.874, 19.703], [7.483, 6.177, 20.066], [8.024, 4.494, 18.028], [7.497, 9.543, 20.108], [1.786, 2.676, 23.748], [0.746, 7.923, 24.596], [9.91, 9.666, 18.854], [1.571, 9.743, 19.994], [2.178, 6.457, 18.254], [9.088, 5.289, 13.76], [2.564, 2.622, 21.914], [10.157, 8.358, 16.585], [0.6, 3.778, 12.792], [4.922, 9.106, 13.643], [5.919, 0.798, 15.016], [1.708, 4.191, 10.887], [2.146, 9.648, 14.4], [0.491, 4.143, 20.35], [1.293, 5.576, 14.36], [9.167, 9.97, 13.346], [0.133, 1.396, 16.535], [0.538, 8.681, 12.738], [1.859, 7.954, 16.045], [2.072, 3.086, 14.335], [9.058, 4.587, 15.952], [0.212, 10.013, 15.32], [0.594, 7.99, 20.466], [1.814, 2.092, 18.009], [7.407, 2.824, 16.143], [8.553, 0.823, 15.027], [6.845, 4.724, 13.176]]}, "structure_after_r2SCAN": {"cell_angstrom": [10.5, 10.5, 30.0], "elements": "O O Si O Si Si Si O O O O Si O O O O O O O Si O Si O Si O Si Si O O Si O Si O O O O O Si O O Si O Si Si O O Si O O O O Si Si O O O Si O Si O O O O O O O O Si O Si Si O O O O O Hf O O Hf Hf Hf O O Hf O O O O O Hf O O Hf Hf Hf Hf O O O O O Hf O Hf O O O Hf O O O O O O O Hf Hf Hf Hf Hf O Hf Hf O O O O O O Hf O O Hf O O O Hf O O Hf O O O Gd O O O Dy Gd O O Dy Gd O O Dy Gd O O O O O Dy", "tags": "10101110010010010110101010010010010000111011101000000100111001110110001011212111111121122221121212111121122121122222111111212111111121111221111111111111111111111111", "positions_angstrom": [[5.021, 4.545, 14.447], [4.858, 1.587, 7.871], [5.813, 8.295, 12.426], [4.294, 5.002, 6.95], [-0.071, 5.11, 13.086], [2.692, 1.164, 11.454], [4.294, 4.79, 15.849], [9.667, 4.363, 6.354], [8.791, 8.791, 8.497], [1.386, 0.609, 10.648], [9.619, 6.216, 8.017], [8.195, 3.984, 6.975], [4.929, 7.672, 11.204], [8.882, 0.385, 5.403], [7.023, 5.058, 6.619], [0.11, 2.752, 10.078], [2.601, 3.229, 6.138], [3.772, 1.247, 10.188], [6.347, 7.044, 13.464], [2.325, 1.642, 6.239], [7.001, 6.097, 15.798], [7.65, 1.052, 6.248], [7.018, 2.626, 13.376], [9.894, 7.629, 8.754], [6.134, 8.69, 15.676], [5.708, 5.776, 7.206], [1.197, 8.036, 6.478], [3.32, 5.581, 10.497], [0.794, 8.129, 8.075], [0.125, 5.529, 6.924], [3.714, 9.693, 15.725], [8.999, 10.402, 8.503], [2.305, 1.253, 7.842], [5.226, 4.435, 17.184], [0.942, 1.291, 5.496], [7.701, 0.554, 7.8], [5.988, 5.991, 8.794], [3.509, 1.893, 8.749], [7.113, 9.174, 12.209], [4.356, 9.682, 18.07], [3.621, 7.126, 10.325], [0.524, 9.231, 5.625], [5.072, 9.728, 14.87], [7.058, 1.639, 14.631], [2.256, 7.896, 10.869], [8.339, 3.732, 8.572], [7.048, 7.459, 14.921], [3.242, 3.494, 8.758], [4.696, 9.592, 7.315], [5.389, 7.23, 6.545], [7.774, 2.646, 6.196], [4.857, 0.524, 6.613], [4.173, 8.086, 7.222], [0.495, 6.005, 11.786], [3.883, 7.493, 8.716], [3.593, 0.827, 5.63], [7.19, 4.826, 9.36], [2.824, 4.032, 15.777], [0.769, 7.611, 11.459], [1.544, 5.079, 7.584], [6.196, 0.616, 5.715], [2.668, 2.735, 11.938], [7.156, 4.736, 10.884], [10.103, 7.668, 10.319], [0.556, 6.672, 5.857], [9.269, 0.423, 9.977], [9.996, 1.053, 12.344], [10.387, 0.167, 5.983], [2.803, 8.039, 6.362], [2.924, 4.26, 7.353], [10.398, 1.318, 10.806], [10.269, 0.291, 7.593], [4.619, 2.424, 21.057], [8.051, 0.675, 21.464], [5.652, 4.173, 22.5], [2.712, 0.657, 19.704], [1.378, 5.92, 23.477], [4.588, 5.925, 21.077], [4.568, 1.845, 17.458], [1.093, 5.756, 19.816], [6.479, 5.968, 17.851], [3.014, 0.667, 17.318], [2.56, 4.129, 19.817], [8.06, 7.648, 21.529], [9.063, 0.671, 23.254], [5.127, 7.362, 18.174], [1.717, 9.466, 17.81], [5.651, 0.673, 22.507], [7.849, 2.421, 23.601], [2.707, 7.671, 23.438], [6.54, 5.925, 21.882], [7.116, 0.523, 17.868], [3.742, 6.325, 16.151], [1.378, 9.417, 23.48], [3.647, 7.691, 21.574], [6.541, 2.422, 21.882], [1.384, 2.358, 19.728], [7.847, 5.915, 23.597], [7.057, 2.491, 19.794], [9.223, 2.224, 18.426], [7.746, 7.675, 17.794], [-0.035, 3.099, 15.358], [9.065, 4.171, 23.242], [2.881, 0.384, 12.824], [6.347, 2.494, 17.756], [2.703, 0.669, 23.428], [-0.374, 2.413, 22.538], [10.143, 5.958, 16.465], [6.541, 9.423, 21.885], [8.062, 4.153, 21.502], [2.101, 5.981, 21.609], [7.846, 9.417, 23.608], [-0.375, 5.918, 22.541], [-0.375, 9.417, 22.55], [5.65, 7.673, 22.509], [0.338, 4.166, 24.314], [3.631, 4.164, 21.572], [3.658, 0.669, 21.603], [6.229, 9.198, 18.037], [8.676, 4.028, 19.549], [1.604, 5.759, 16.044], [8.509, 8.058, 14.776], [9.063, 7.671, 23.25], [8.754, 7.626, 19.635], [2.705, 4.173, 23.426], [2.79, 7.913, 19.686], [0.085, 0.721, 20.17], [2.133, 9.453, 21.636], [1.942, 1.038, 15.488], [9.577, 5.855, 19.161], [3.177, 7.879, 17.661], [4.638, 9.43, 21.098], [0.338, 0.671, 24.324], [8.613, 0.62, 19.464], [7.094, 5.925, 19.828], [7.69, 4.292, 17.804], [7.132, 9.308, 19.865], [1.377, 2.418, 23.475], [0.336, 7.665, 24.322], [9.555, 9.418, 18.658], [1.185, 9.494, 19.766], [1.853, 6.215, 18.062], [8.87, 5.197, 13.559], [2.184, 2.356, 21.664], [9.979, 8.192, 16.506], [0.402, 3.672, 12.6], [4.741, 9.016, 13.452], [5.708, 0.695, 14.77], [1.59, 4.162, 10.765], [1.928, 9.514, 14.279], [0.096, 3.892, 20.104], [1.045, 5.5, 14.179], [9.037, 9.829, 13.226], [-0.213, 1.244, 16.347], [0.438, 8.55, 12.699], [1.677, 7.749, 15.893], [1.837, 2.802, 14.135], [8.808, 4.432, 15.756], [-0.046, 9.823, 15.164], [0.216, 7.738, 20.22], [1.473, 1.915, 17.822], [7.159, 2.635, 15.942], [8.338, 0.694, 14.79], [6.643, 4.649, 13.047]]}, "notes_on_the_results": {"known_limit": "Where our DFT code holds a lanthanide's 4f shell in the core, it uses pslibrary's PAW files with an added f projector. That projector was set by agreement with VASP, so a repeat in VASP isn't wholly independent. "}, "run_times": ["melt and quench of 2 cells with the learned potential PET-MAD, 64 runs (164 atoms): 2,118 to 5,476 s each on 4 vCPUs (AMD EPYC, Intel Xeon).", "r²SCAN relaxation in VASP, 128 runs (164 atoms): 1,031 to 5,583 s each on 16 vCPUs (AMD EPYC, Intel Xeon).", "HSE06 single point in VASP, 4 runs (164 atoms): 1,487 to 2,239 s each on 16 vCPUs (AMD EPYC)."]}